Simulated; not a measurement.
{"formula": "Y2CuSe4", "space_group": "P2_1/m", "property": "relaxed structure and formation energy", "method": {"name": "r²SCAN", "program": "dft", "known_error": "On compounds other than oxides and halides in our tests, it missed measured formation enthalpies by 0.06 eV per atom and volumes by 1.6% on average. Its competing phases and elements may have used any of our builds. Put on one zero, their energies agreed within 0.13 meV per atom in nine of ten, but about one magnetic run in fifty ended in another state."}, "notes": ["A learned potential took the relaxation's first steps, and DFT finished it. No distortion of lower symmetry was looked for, except any that an order of spins or orbitals brings, so the crystal may be unstable against one.", "The hull is built from a list of measured and predicted phases of these elements, in the same method. Most of those were relaxed by a learned potential and then loosely by DFT, which in a few left the potential's cell as it was.", "In our tests the cohesive energies of 22 transition metals missed by 0.4 eV per atom on average, and a compound carries its elements' errors in proportion.", "The states at the Fermi level are averaged over about 0.1 eV.", "A label such as Y1 counts that element's sites, in the structure's order.", "The formation energy is relative to hcp Y (ferromagnetic in r²SCAN, unlike the real metal; the moments lower that metal by about 40 meV per Y atom), fcc Cu and trigonal Se.", "Our list of phases has no other structure of this formula, so none was compared."], "structure": {"cell": {"a": 6.965, "b": 5.867, "c": 8.042, "beta": 106.73}, "sites": [["Y", "2e", 0.2309, 0.25, 0.4313], ["Y", "2e", 0.239, 0.25, 0.9353], ["Cu", "2e", 0.7599, 0.25, 0.3159], ["Se", "2e", 0.9308, 0.25, 0.1022], ["Se", "2e", 0.933, 0.25, 0.6141], ["Se", "4f", 0.4856, 0.5093, 0.2461]], "relaxed_in": "r²SCAN", "before_relaxation": {"source": "a calculated one from the Alexandria database", "space_group": "P2_1/m", "cell": {"a": 7.051, "b": 5.802, "c": 8.095, "beta": 106.66}, "sites": [["Y", "2e", 0.2267, 0.25, 0.4303], ["Y", "2e", 0.2406, 0.25, 0.9348], ["Cu", "2e", 0.7642, 0.25, 0.3161], ["Se", "2e", 0.9283, 0.25, 0.0983], ["Se", "2e", 0.9306, 0.25, 0.616], ["Se", "4f", 0.4843, 0.5089, 0.2468]]}}, "values": {"formation_energy_eV_per_atom": -1.542, "energy_above_hull_meV_per_atom": 86, "cohesive_energy_eV_per_atom": 4.72, "band_gap_eV": 0.0, "states_at_fermi_level_per_eV_per_atom": 0.07, "unenhanced_sommerfeld_coefficient_mJ_per_K2_per_mol_of_atoms": 0.16, "density_g_per_cm3": 5.88, "volume_Å3_per_atom": 22.48, "magnetic_order": "none", "dimensions_of_bonding": 3, "is_polar": false, "nearest_neighbours_Å": {"Cu–Se": 2.35, "Y–Se": 2.84}, "neighbours": {"Y1": "8 Se at 2.86 to 3.13 Å and 1 Cu at 3.14 Å", "Y2": "8 Se at 2.84 to 3.14 Å", "Cu": "4 Se (1 at 2.35, 1 at 2.36 and 2 at 2.38 Å) and 1 Y at 3.14 Å [CuSe₄, with angles of 79, 112 and 122°]", "Se1": "1 Cu at 2.36 Å and 4 Y (1 at 2.84, 1 at 2.86 and 2 at 3.14 Å)", "Se2": "1 Cu at 2.35 Å and 4 Y (1 at 2.84, 1 at 2.87 and 2 at 3.13 Å)", "Se3": "1 Cu at 2.38 Å, 1 Se at 2.82 Å and 4 Y at 3.01 to 3.11 Å"}, "lowest_mixture_of_other_formulas": [{"formula": "Y2Se3", "space_group": "Fddd", "share_of_atoms": 0.714, "formation_energy_eV_per_atom": -2.198, "structure_is_from": "the Materials Project"}, {"formula": "CuSe", "space_group": "P-3m1", "share_of_atoms": 0.286, "formation_energy_eV_per_atom": -0.203, "structure_is_from": "our own calculations"}], "energy_above_that_mixture_meV_per_atom": 86}, "notes_on_the_results": {"notes": ["Through its 8 Se, Y1 shares faces with 2 Y, edges with 6 Y and 4 Cu, and corners with 6 Y. Through its 8 Se, Y2 shares faces with 2 Y, edges with 6 Y and 3 Cu, and corners with 6 Y and 2 Cu. Through its 4 Se, Cu shares edges with 7 Y, and corners with 2 Y.", "No lower state came from starting with parallel spins."]}, "run_times": {"relaxation_and_ground_state": ["The learned potential PET-MAD, first guess at the structure, which DFT may not use (14 atoms): 9 s on 4 vCPUs (AMD EPYC).", "r²SCAN single point, 2 runs (14 atoms): 19 s (100 k-points, light settings) and 23 s (36 k-points, spin-polarised) on 4 vCPUs (AMD EPYC).", "r²SCAN single point, 3 runs (14 atoms): from 12 s (100 k-points, spin-polarised, light settings) to 23 s (294 k-points) on 16 vCPUs (AMD EPYC), summing to 47 s.", "r²SCAN relaxation (14 atoms, 120 k-points, 6 steps): 17 s on 16 vCPUs (AMD EPYC).", "r²SCAN single point with band energies (14 atoms, 150 k-points, bands at 213 k-points): 28 s on 16 vCPUs (AMD EPYC).", "Together these used 28 vCPU-minutes."]}}